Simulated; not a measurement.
{"formula": "Ca6Pb2NCl", "space_group": "Fm-3m", "property": "refractive index and optical absorption", "method": {"name": "r²SCAN+rVV10 by independent particles, moved to HSE06's gap, without excitons, local fields, phonons or spin–orbit coupling", "program": "dft", "known_error": "In our test on PbTe, whose gap spin–orbit coupling nearly closes, this method falsely made it a solar cell of 28% efficiency."}, "notes": ["The onsets share the error of HSE06's gap. In our tests on ten halides of Tl or Pb, HSE06 without spin–orbit coupling missed the measured gap by 0.3 eV on average, either way.", "In our tests on five halides of Tl or Pb, HSE06's gap with the coupling was 0.4 to 1.0 eV narrower than the measured one.", "The remaining notes are on the crystal's structure and ground state.", "Without spin–orbit coupling, the gap in r²SCAN+rVV10 of a compound of Pb, Bi or Po can be far wider than the real one, as it is in PbTe and Bi₂Te₃.", "With spin–orbit coupling a gap in r²SCAN+rVV10 is usually too narrow, so it needn't be nearer the real one than the gap without."], "caution": "Some of these results are doubtful; see the notes after them.", "values": {"refractive_index_at_long_wavelengths": 4.01, "electronic_permittivity": 16.1, "refractive_index_at_589_nm": 3.84, "abbe_number": null, "onset_of_direct_absorption_at_1_per_μm_eV": 0.5, "onset_above_band_gap_eV": 0.01, "onset_of_direct_absorption_at_10_per_μm_eV": 1.07, "direct_absorption_at_589_nm_per_μm": 39, "efficiency_of_an_ideal_solar_cell_0.5_μm_thick_by_direct_absorption_percent": 14.3}, "structure": {"cell": {"a": 10.133}, "sites": [["Ca", "24e", 0.2317, 0, 0], ["Pb", "8c", 0.25, 0.25, 0.25], ["N", "4a", 0, 0, 0], ["Cl", "4b", 0.5, 0.5, 0.5]], "relaxed_in": "r²SCAN+rVV10", "starting_structure": "a calculated one from the Alexandria database"}, "ground_state": {"method": "r²SCAN+rVV10", "program": "dft", "energy_above_hull_meV_per_atom": 4, "magnetic_order": "none"}, "notes_on_the_results": {"notes": ["Spin–orbit coupling takes much of HSE06's gap, so this spectrum, which lacks it, may be far from the real one.", "Every transition is moved up by 0.20 eV, which makes the least direct gap 0.49 eV, as in HSE06. That is also its band gap.", "The transition across r²SCAN+rVV10's least direct gap, at Γ, is allowed: its Kane energy 2|p|²/m is 4.16 eV, as a mean over polarisations. Several states lie at each end, and the Kane energy is summed over those at one end.", "Up to 7 eV, the mean ε₂, smoothed by 0.1 eV, has peaks of 16 at 2.3 eV, 15 at 3.9 eV and 4.4 at 5.9 eV.", "Light of 589 nm lies above the direct gap, so the index there is the real part of a complex one, which we haven't tested and which can change fast with the wavelength. The index doesn't rise from 656 nm to 486, where it is 3.83 and 2.80, so it has no Abbe number.", "Sunlight (AM1.5G) offers 66.8 mA/cm² above the band gap of 0.49 eV, of which a film 500 nm thick on a mirror, with no reflection at its front, absorbs 66.1. With only the radiative loss of a perfect absorber with that gap, a film's efficiency would be 14.3%.", "Spin–orbit coupling, which is left out, narrows the least direct gap by 0.39 eV, and may move the onsets by as much. A solar cell's efficiency could be far from this one.", "Spin–orbit coupling may invert these bands, which would make this spectrum's edge false."]}, "run_times": {"this_property": ["HSE06 single point (10 atoms, 4×4×4 k-mesh): 23 s on 16 vCPUs (Intel Xeon).", "HSE06 single point with band energies (10 atoms, 4×4×4 k-mesh, bands at 2 k-points): 11 s on 16 vCPUs (AMD EPYC).", "r²SCAN+rVV10 single point with independent-particle optics (10 atoms, 5×5×5 k-mesh, 128 bands, k·p interpolation between the k-points): 45 s on 4 vCPUs (Intel Xeon).", "r²SCAN+rVV10 single point with independent-particle optics (10 atoms, 5×5×5 k-mesh, 1 k-point for the optics, 44 empty bands): 27 s on 4 vCPUs (Intel Xeon).", "Together these used 14 vCPU-minutes."]}}